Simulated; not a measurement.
{"formula": "SrCN2", "space_group": "R-3m", "property": "relaxed structure and ground state", "method": {"name": "vdW-DF-cx", "program": "VASP 6.6.1", "in_general": "The crystal is relaxed with density functional theory in VASP, a plane-wave PAW code, using vdW-DF-cx, a nonlocal van der Waals functional, with spin. DFT starts from a learned potential's guess (PET-MAD or PET-OMat) where that lies near the starting structure, and from the starting structure too where the guess goes far. A few collinear magnetic orders are tried wherever a moment survives, and the relaxation keeps the starting symmetry unless such an order lowers it. All this is at 0 K, for perfectly ordered crystals, without zero-point energy, spin–orbit coupling or a Hubbard U. VASP gives the energies, forces and stresses, and our own optimiser moves the atoms and the cell, with the stress corrected for the finite cutoff."}, "values": {"volume_Å3_per_atom": 16.99, "density_g_per_cm3": 3.12, "formation_energy_eV_per_atom": -0.923, "band_gap_eV": 3.32, "least_direct_gap_eV": 4.3, "magnetic_order": "none"}, "structure": {"cell": {"a": 3.945, "c": 15.121}, "sites": [["Sr", "3a", 0, 0, 0], ["C", "3b", 0, 0, 0.5], ["N", "6c", 0, 0, 0.4181]], "relaxed_in": "vdW-DF-cx", "starting_structure": "a measured one from the Crystallography Open Database", "before_relaxation": {"space_group": "R-3m", "cell": {"a": 3.973, "c": 15.028}, "sites": [["Sr", "3a", 0, 0, 0], ["C", "3b", 0, 0, 0.5], ["N", "6c", 0, 0, 0.418]]}}, "measured": ["Measured at an unlisted temperature: a = 3.973 Å and c = 15.028 Å (Liao and Dronskowski, Acta Crystallographica E, 2004; COD 2204347). The relaxed volume is 0.8% smaller. In the measured cell, the relaxed fractional coordinates put every atom within 0.01 Å of its measured place."], "notes_on_the_results": {"notes": ["Relaxed SrCN₂: space group R-3m, 4 atoms in the primitive cell, 16.99 Å³ per atom, 3.12 g/cm³", "Neighbours: Sr has 6 N at 2.61 Å [SrN₆ octahedron, angles 82 to 98°]. C has 2 N at 1.24 Å (180° apart). N has 1 C at 1.24 Å and 3 Sr at 2.61 Å. The shortest Sr–Sr distance is 3.95 Å.", "Formation energy: −0.923 eV per atom, from fcc Sr (space group Fm-3m), graphite (space group P6_3/mmc) and N₂ molecules.", "Magnetism: no moments survive from a start with parallel spins.", "Band gap (vdW-DF-cx): 3.32 eV, indirect, from the zone-boundary point k = (0, 0, 1.5) to Γ. The least direct gap is 4.30 eV, at a point near k = (0.02, 0, 0.67). Here k is in the reciprocal axes of the conventional cell."]}, "run_times": {"this_calculation": ["VASP, vdW-DF-cx single point, 2 runs (4 atoms): 23 s (320 k-points) and 34 s (108 k-points, spin-polarised, light settings) on 16 vCPUs (AMD EPYC).", "The learned potential PET-OMat, finite-difference Hessian to precondition DFT's relaxation (4 atoms): 8 s on 4 vCPUs (Intel Xeon).", "VASP, vdW-DF-cx relaxation (4 atoms, 108 k-points, 3 steps): 33 s on 16 vCPUs (AMD EPYC).", "VASP, vdW-DF-cx single point with band energies, 2 runs (4 atoms, 196 k-points): 26 s (bands at 15 k-points) and 40 s (bands at 127 k-points) on 16 vCPUs (AMD EPYC).", "Together these used 42 vCPU-minutes."]}}